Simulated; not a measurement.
{"formula": "DyFe2SiC", "space_group": "Cmcm", "property": "orbital make-up of the electronic states", "method": {"name": "r²SCAN, with Löwdin's projections of the states", "program": "our DFT code", "known_error": "In our tests on 61 crystals, our DFT code and VASP agreed within 0.05 eV on a centre and 1 point on a share nine times in ten, but another choice of orbitals often changes a share by 10 to 60% of itself, and typically moves a centre by 0.1 eV, or by 0.3 for an early metal's d and 0.7 for a metal's p."}, "notes": ["Our DFT code projects the states on free atoms' orbitals, made orthogonal by Löwdin's method, and our own script averages over energy, so counts and shares are approximate.", "A shell's centre is the mean energy of the middle 80% of its filled states, over all its element's atoms, and its marks are the means around their 10% and 90% points. Its count includes its share of the bonds, so a formally empty shell has one too.", "Energies are from the Fermi level, and states are counted down to −12 eV, or −17 for Dy 5d, Si 3p and C 2p. A shell may have gaps between its marks, so its centre is a mean and needn't be a level. Weight in a distant band can pull a mark far out, and the centre too.", "Densities of states are of both spins, and are converged to about 5%, except beside narrow peaks and in dips. Those at the Fermi level are averaged over about 0.1 eV, so beside a steep edge they take in its tail.", "The rest of the states lies in shells that aren't named, such as most elements' outer s, or in no orbital, as between the atoms. Most metals' empty p shells aren't projected on, so their neighbours' counts and shares take in part of that weight.", "The d shell of Dy is wide enough to take in part of the neighbours' states, so its weight in the filled states and at the Fermi level can be too high.", "The remaining notes are on the crystal's structure and ground state.", "Dy is calculated as trivalent, with its 4f electrons held in the core, so their moment and levels are left out. Its PAW file is pslibrary's, regenerated with an added f projector that was set by agreement with VASP.", "r²SCAN can give a metal moments that are too large, or that the real one lacks, and can choose the wrong order."], "structure": {"cell": {"a": 3.596, "b": 10.654, "c": 7.045}, "sites": [["Dy", "4c", 0, 0.4579, 0.25], ["Fe", "8f", 0, 0.1665, 0.0549], ["Si", "4c", 0, 0.7333, 0.25], ["C", "4a", 0, 0, 0]], "relaxed_in": "r²SCAN", "starting_structure": "a calculated one from the Materials Project"}, "values": {"filled_shells": {"Dy 5d": {"electrons_per_atom": 2.2, "centre_eV": null, "lower_mark_eV": null, "upper_mark_eV": -0.8}, "Fe 3d": {"electrons_per_atom": 6.8, "centre_eV": -2.76, "lower_mark_eV": -4.8, "upper_mark_eV": -0.9}, "Si 3p": {"electrons_per_atom": 3.1, "centre_eV": -3.75, "lower_mark_eV": -5.6, "upper_mark_eV": -1.5}, "C 2p": {"electrons_per_atom": 3.3, "centre_eV": -3.57, "lower_mark_eV": -5.2, "upper_mark_eV": -1.3}}, "states_at_the_fermi_level_per_eV_per_atom": 0.35, "mean_states_per_eV_per_atom_in_ranges_from_the_fermi_level": {"−1.5 to 0 eV": 0.56, "−0.3 to 0 eV": 0.4, "0 to 0.3 eV": 0.42, "0 to 1.5 eV": 0.59}, "shares_at_the_fermi_level_percent": {"Fe 3d": 60, "Dy 5d": 15, "Si 3p": 10, "C 2p": 9, "the rest": 6}, "states_at_the_fermi_level_per_eV_per_atom_of_its_element": {"Dy 5d": 0.27, "Fe 3d": 0.52, "Si 3p": 0.17, "C 2p": 0.15}}, "ground_state": {"method": "r²SCAN", "program": "our DFT code", "energy_above_hull_meV_per_atom": 0, "magnetic_order_without_4f_moments": "antiferromagnetic"}, "notes_on_the_results": {"notes": ["Part of Dy 5d lies far down, among the s bands, which pull its lower mark down to −9.9 eV, and can pull its centre too, which comes out at −3.51 eV, so neither is given as a value.", "Within 1.5 eV of the Fermi level the density of states, per eV and atom and averaged over about 0.1 eV, is highest (1.05) at the lower end of that range. Within 1.5 eV of the Fermi level it is lowest (0.29) at −0.40 eV."]}, "run_times": {"this_property": ["Our DFT code, r²SCAN single point with density of states (20 atoms, 200 k-points, 1,260-point k-mesh for the density of states, spin-polarised): 2.0 min on 16 vCPUs (AMD EPYC)."]}}